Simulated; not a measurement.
{"formula": "CuGaSiSe4", "space_group": "I-4", "property": "second-order optical susceptibility", "method": {"name": "r²SCAN perturbation theory to third order, for the electrons at low frequency with the ions held", "program": "The DFT code, with our own scripts for the figures over directions", "known_error": "In our tests on 17 crystals with gaps over 1.5 eV in r²SCAN, a main entry was typically 15% from the one measured with infrared light and at worst 3 times it, in NaNO₂, and small entries were far rougher."}, "notes": ["The response has local fields but no excitons, and keeps r²SCAN's own gap, which is about 1.9 eV on its k-mesh, though a mesh can miss the band edges.", "d is half of χ⁽²⁾, in Voigt's notation with x, y and z along a, b and c. Symmetry, and Kleinman's at low frequency, gives the entries that aren't listed, and all change sign in the inverted crystal.", "A powder's d is Kurtz and Perry's root mean square over orientations, which ignores phase matching. The largest d is a size, without its sign.", "Copper's filled 3d levels lie too high in r²SCAN, which often makes the gap far too narrow, so the electrons' response may be several times too large.", "The remaining notes are on the crystal's structure and ground state.", "r²SCAN puts Cu's and Ag's filled d levels too high, so such a compound's gap is typically 0.6 to 1.1 eV too narrow, and can close."], "values": {"powder_d_pm_per_V": 37.8, "largest_d_with_pump_and_harmonic_polarised_alike_pm_per_V": 51.7, "light_polarised_for_that_d": "at θ = 55° from z and φ = 23° from x", "d_pm_per_V": {"d14": 32.1, "d31": 31.2}, "refractive_indices_for_light_polarised": {"across c": 2.722, "along c": 2.75}, "miller_ratio_pm_per_V": 0.141}, "structure": {"cell": {"a": 5.63, "c": 10.279}, "sites": [["Cu", "2a", 0, 0, 0], ["Ga", "2b", 0, 0, 0.5], ["Si", "2c", 0, 0.5, 0.25], ["Se", "8g", 0.2454, 0.2527, 0.1344]], "relaxed_in": "r²SCAN", "starting_structure": "a calculated one, made by putting other elements into a structure from the Materials Project or the Crystallography Open Database and relaxing it with the learned potential PET-OMat"}, "ground_state": {"method": "r²SCAN", "program": "dft", "energy_above_hull_meV_per_atom": 8, "magnetic_order": "none"}, "notes_on_the_results": {"notes": ["Miller's ratio is the powder's d over the cube of the mean linear susceptibility. The run bounds its own numerical error at 0.05 pm/V in an entry of d."]}, "run_times": {"this_property": ["r²SCAN DFPT Raman tensors and χ⁽²⁾ with their ground state (7 atoms, 4×4×4 k-mesh, 7×7×7 k-mesh for the density and further k-points of its own for the field's response): 80 s on 16 vCPUs (AMD EPYC)."]}}